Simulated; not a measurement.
{"formula": "K5TlCl6", "space_group": "C2/m", "property": "band gap", "method": {"name": "HSE06, without phonons or spin–orbit coupling, but for the values that name the coupling", "program": "dft", "known_error": "In our tests on ten halides of Tl or Pb, HSE06 without spin–orbit coupling missed the measured gap by 0.3 eV on average, either way."}, "notes": ["The change that spin–orbit coupling makes to the gap is from HSE06 made self-consistent with it.", "In our tests on five halides of Tl or Pb, HSE06's gap with the coupling was 0.4 to 1.0 eV narrower than the measured one.", "Coordinates of k are in the reciprocal axes of the conventional cell."], "structure": {"cell": {"a": 7.668, "b": 13.274, "c": 7.662, "beta": 109.49}, "sites": [["K", "2a", 0, 0, 0], ["K", "4g", 0, 0.3357, 0], ["K", "4h", 0, 0.1672, 0.5], ["Tl", "2d", 0, 0.5, 0.5], ["Cl", "4i", 0.2449, 0, 0.7522], ["Cl", "8j", 0.2458, 0.1695, 0.2463]], "relaxed_in": "r²SCAN+rVV10", "starting_structure": "a calculated one from the Alexandria database"}, "values": {"band_gap_eV": 5.51, "gap_type": "direct", "valence_top_at": "zone-boundary point k = (0, 0, 0.5)", "conduction_bottom_at": "zone-boundary point k = (0, 0, 0.5)", "least_direct_gap_eV": 5.51, "band_gap_with_spin_orbit_eV": 5.15, "least_direct_gap_with_spin_orbit_eV": 5.15}, "ground_state": {"method": "r²SCAN+rVV10", "program": "dft", "energy_above_hull_meV_per_atom": 6, "band_gap_eV": 4.9, "band_gap_with_spin_orbit_eV": 4.52, "magnetic_order": "none"}, "run_times": {"this_property": ["HSE06 single point with band energies (12 atoms, 20 k-points, bands at 5 k-points): 18 s on 16 vCPUs (Intel Xeon).", "HSE06 single point (12 atoms, 18 k-points): 11 s on 16 vCPUs (Intel Xeon).", "HSE06+SOC single point (12 atoms, 18 k-points): 67 s on 16 vCPUs (Intel Xeon).", "Together these used 26 vCPU-minutes."]}}